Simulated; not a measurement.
{"fragment": "Al(CH3)3Br", "formula": "AlC3H9Br", "face": "Al₃Ti(110)", "about": "Part of a network of reactions for the thermal atomic layer deposition of Al3Ti on itself. The slab was cut from the crystal at rev-vdW-DF2's lattice (a = 3.833, c = 8.610 Å), and is 8.1 Å thick, with its lowest 57% of atoms held and Al outermost. In rev-vdW-DF2 it had the lowest surface energy of 23 endings of 9 low-index faces that aren't polar, each in its smallest cell, at chemical potentials midway between those of the film's equilibria with its two neighbouring solids. In rev-vdW-DF2's tests of this slab with Cl, CO and an adatom, a finer k-mesh than the energies' moved an energy of adsorption by up to 0.03 eV (1.9%), a wider cell (where the site was the same) by 0.007 eV (0.5%), and more held layers by 0.07 eV (4.5%), where the percentages are of those energies' mean size.", "method": "Plane-wave PAW DFT. rev-vdW-DF2 made the structures and vibrations, from starts that learned potentials proposed, and r²SCAN+rVV10, optB88-vdW and RPBE are single points on those structures. optB88-vdW is close kin to rev-vdW-DF2, so their agreement shows little, and RPBE has no dispersion, so it binds large fragments too weakly. A star marks what is adsorbed. Each fragment is alone in its cell on a clean face, where a film that grows is crowded and rough. Energies are electronic, with no zero-point energy unless they say so. The slab is Al66Ti18, with its lowest 48 atoms held, in a cell of 1.40 nm² by 27.5 Å, with a dipole correction. Its k-mesh is 2×2 shifted for structures and 3×3 shifted for energies, which are extrapolated from a Gaussian smearing of 0.2 eV. Each energy had a search for lower electronic states. rev-vdW-DF2's also tested for a magnet, and the other methods have spin only where it found one. Free molecules and solids were relaxed in rev-vdW-DF2 too, in cells and meshes of their own, and each method has one cutoff for them and the slab. Atoms count as bonded within 1.22 times the sum of their covalent radii plus 0.1 Å, and hollows of different stacking aren't told apart. Wavenumbers are with the slab held still, so by the reduced mass the stretch of a bond to one of its atoms is too low, by up to about half where that atom is much the lighter.", "search": "The learned potential PET-MAD relaxed 112 starts, which were made by docking it at random sites. It then tried 96 changes to the lowest. Another learned potential relaxed 144 more starts. DFT relaxed 5 of the proposed structures.", "known_errors": ["Against 9 binding energies of H, O and small molecules on Ru, Rh and Ir, derived from measurements, the mean absolute error was 0.33 eV (29% of the mean size) in rev-vdW-DF2, 0.49 (43%) in r²SCAN+rVV10, 0.33 (29%) in optB88-vdW and 0.29 (25%) in RPBE. In rev-vdW-DF2, all of them were too strong. RPBE's error is mostly that of NH₃ and two alkanes, which it binds too weakly or not at all. In rev-vdW-DF2, 7 differences between them of over 0.2 eV (0.61 on average) were 25% off, and 100% had the right sign. So rev-vdW-DF2 missed our pass mark (0.2 eV and 25%, with differences under 50% off and 85% right in sign). Trends between faces are barely tested. No measured case had a halogen, a precursor or a large ligand, or was on Mo or a compound.", "In all 26 whole reactions that were checked against tabulated enthalpies (of metal halides, carbonyls and RuO₄), all four methods put the way from the gaseous precursor to the film too far uphill, by a mean 1.6 to 1.9 eV a molecule (47% to 57% of the mean size). Their spread doesn't show this error, and how it's shared among the steps is unknown.", "A random 75 early fragments were searched again, about three times as hard and from another seed. In rev-vdW-DF2 that found a state over 0.1 eV lower (3% of a mean formation energy) in 6 of them, by at most 0.8 eV. The larger ones among them had had about 50 to 65 starts on PET-MAD, where later ones have 112."], "first_starts_that_became_something_else_on_PET-MAD": {"Al(CH3)3* + Br*": 26, "Al(CH3)2Br* + CH3*": 11, "Al(CH3)2* + CH3* + Br*": 10, "Al(CH3)* + 2 CH3* + Br*": 1}, "formation_energy_eV": {"reaction": "Al(solid) + HBr(g) + 3 CH4(g) → Al(CH3)3Br* + 2 H2(g)", "rev-vdW-DF2": -0.15, "r²SCAN+rVV10": -0.07, "optB88-vdW": -0.51, "RPBE": 0.9, "range": "1.41 eV, 346% of their mean size (0.44 eV without RPBE)", "signs": "differ, but only by RPBE's"}, "in_rev-vdW-DF2": {"bonded": "Br to 1 Al", "bonds_to_the_slab_Å": {"Br2–Al(s)": [2.51]}, "own_bonds_Å": {"Al1–Br2": 2.63, "Al1–C3": 1.98, "Al1–C7": 2.03, "Al1–C11": 1.97}, "bader_charge_e": -0.85, "bader_charges_e": {"Al1": 2.27, "Br2": -0.81, "C3": -0.7, "C7": -0.7, "C11": -0.7}, "work_function_eV": {"clean": 4.3, "with_it": 4.74}, "largest_move_of_a_slab_atom_Å": 0.17, "poses_and_their_eV_above_it_on_the_structures_mesh": [["Br to 1 Al", 0.0], ["Br to 1 Al; C to 1 Al", 0.02], ["Br to 1 Al; C to 1 Al", 0.05], ["Br to 2 Al", 0.07]], "structure_Å": "Al1 0.00 0.00 3.80; Br2 1.04 2.14 2.67; C3 -1.92 0.21 3.39; H4 -2.12 0.16 2.30; H5 -2.33 1.16 3.76; H6 -2.52 -0.60 3.85; C7 0.87 -1.41 2.62; H8 0.19 -2.27 2.54; H9 1.88 -1.73 2.92; H10 0.91 -0.80 1.70; C11 0.72 0.20 5.61; H12 0.42 -0.65 6.25; H13 0.35 1.11 6.11; H14 1.82 0.25 5.63; Al(s) 0.88 2.07 0.17"}, "run_times": ["a search for a fragment's poses with the learned potential PET-MAD (98 atoms): 577 s on 16 vCPUs (AMD EPYC).", "relaxations with a learned potential, and not DFT (98 atoms): 28 s on one shared H100.", "rev-vdW-DF2 relaxation of a slab, 6 runs (84 to 98 atoms): 22 to 956 s each on 16 vCPUs (AMD EPYC, Intel Xeon).", "rev-vdW-DF2 single point on a slab, with a search for lower electronic states, 4 runs (84 to 98 atoms): 15 to 626 s each on 16 vCPUs (AMD EPYC, Intel Xeon).", "r²SCAN+rVV10 single point on a slab, with a search for lower electronic states, 2 runs (84 to 98 atoms): 85 to 146 s each on 16 vCPUs (AMD EPYC).", "optB88-vdW single point on a slab, with a search for lower electronic states, 2 runs (84 to 98 atoms): 29 to 40 s each on 16 vCPUs (AMD EPYC).", "RPBE single point on a slab, with a search for lower electronic states, 2 runs (84 to 98 atoms): 21 to 49 s each on 16 vCPUs (AMD EPYC, Intel Xeon).", "rev-vdW-DF2 force constants of an adsorbate by finite differences in the DFT code, 3 runs (98 atoms): 398 to 644 s each on 16 vCPUs (AMD EPYC, Intel Xeon)."]}